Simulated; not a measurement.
{"material": "amorphous Zr₀.₉Hf₀.₁O₂ on 4H-SiC", "family": "amorphous insulators on GaN and silicon carbide", "design": {"channel": "4H-SiC", "host": "Zr", "guest": "Hf", "share": 0.1, "nitrogen": 0}, "what": "one cell of amorphous Zr₀.₉Hf₀.₁O₂", "formula": "Hf3Zr30O66", "method": "Quenched from the melt with the learned potential PET-MAD, which also gave the vibrations, and relaxed with its cell in r²SCAN (our DFT code). The gap with vibrations is from one snapshot, so its difference from the gap at rest is noisy. A gap is at Γ. It passes over one filled level for every 20 anions, and up to as many empty ones that are spread over fewer than ten atoms. The optical permittivity is from r²SCAN in VASP.", "check_against_measurements": {"summary": "Barriers for holes were compared with 18 photoemission values from three groups, mostly of simple oxides on GaN. A change of insulator within one group's values was 0.63 eV off, against 1.03 eV for predicting no change, but among the metal oxides alone it was hardly better than predicting no change. Barriers for electrons failed the same check (1.6 eV off, no better than no change), and oxynitrides, the interface's own dipole and the other properties are unchecked.", "properties": {"barrier for holes": {"bar": "missed, with an error in a change of 0.63 eV, where 0.5 was allowed and predicting no change gives 1.03", "least_change_taken_as_resolved": "0.65 eV"}}, "failed": {"barrier for electrons": "an error in a change of 1.63 eV, against a bar of 0.50 and 1.60 for predicting no change"}}, "known_limit": "Against 12 measured cases on GaN and SiC, ten of this method's conduction edges were within about 0.8 eV, as often high as low. MgO's was about 3 eV too low, and that of an oxide of Al and Ti 1.5 eV too high. So a change in the barrier for electrons between insulators was no better than predicting none.", "caveats": ["By our own rule, a cell is partly crystallised if its cations' strongest Bragg peak is over half a perfect crystal's. Glassy ones have 0.15 to 0.4 of it, and some lie between.", "The hybrid's gaps of these glasses can miss those of real films by about 2 eV either way. Silica's is 9.9 eV against a measured 8.9 (Afanas'ev and Stesmans, 2000), and MgO's barriers on GaN are 2.3 eV for holes and 0.1 for electrons, against a measured 1.2 and 2.8 (Supardan and colleagues, 2019)."], "quench_ps": 13.8, "partly_crystallised": false, "density_g_cm3": 5.752, "optical_permittivity_zz": 4.521, "gap_ev": {"r2scan": 4.238, "hse06": 5.326, "dielectric_dependent_pbe0": 5.816, "dielectric_dependent_pbe0_with_vibrations": 5.634}, "cations": {"Hf": {"anions_around": 7.0, "median_bond_angstrom": 2.123}, "Zr": {"anions_around": 6.633, "median_bond_angstrom": 2.13}}, "largest_force_left_ev_angstrom": 0.032, "structure_from_learned_potential": {"lattice_angstrom": [[10.749, 0.0, 0.0], [0.0, 10.749, 0.0], [0.0, 0.0, 10.749]], "sites_fractional": [["Hf", 0.9738, 0.8741, 0.0662], ["Zr", 0.5171, 0.4067, 0.2929], ["Hf", 0.7885, 0.1064, 0.9598], ["Zr", 0.3307, 0.6249, 0.4053], ["Zr", 0.6598, 0.5235, 0.6785], ["O", 0.6768, 0.757, 0.8982], ["O", 0.5548, 0.7559, 0.1177], ["Zr", 0.0614, 0.6065, 0.9792], ["O", 0.4166, 0.7693, 0.9248], ["O", 0.7005, 0.2398, 0.8513], ["O", 0.491, 0.9689, 0.2923], ["O", 0.783, 0.1454, 0.5684], ["O", 0.1098, 0.6323, 0.7737], ["Zr", 0.153, 0.2955, 0.8893], ["O", 0.2083, 0.1399, 0.796], ["O", 0.6733, 0.4784, 0.873], ["O", 0.2772, 0.0694, 0.2339], ["O", 0.4868, 0.2351, 0.0153], ["Zr", 0.3563, 0.6655, 0.0763], ["O", 0.1667, 0.5535, 0.3324], ["O", 0.0257, 0.4454, 0.1456], ["O", 0.1135, 0.9911, 0.976], ["Zr", 0.6591, 0.8731, 0.2351], ["O", 0.829, 0.6462, 0.6986], ["Zr", 0.0115, 0.4975, 0.6738], ["O", 0.8007, 0.2765, 0.0702], ["Zr", 0.6295, 0.1548, 0.6894], ["Zr", 0.0965, 0.1135, 0.2024], ["O", 0.0843, 0.916, 0.2287], ["O", 0.3118, 0.3825, 0.8478], ["O", 0.9128, 0.0703, 0.1183], ["O", 0.0103, 0.6429, 0.5451], ["O", 0.1977, 0.7522, 0.9907], ["O", 0.5249, 0.0287, 0.5874], ["O", 0.142, 0.2688, 0.3173], ["Zr", 0.3361, 0.4165, 0.6433], ["Zr", 0.8968, 0.9991, 0.4973], ["O", 0.6799, 0.0013, 0.8226], ["O", 0.7442, 0.5165, 0.5016], ["O", 0.2285, 0.5224, 0.0443], ["Zr", 0.1186, 0.2384, 0.5015], ["O", 0.9342, 0.8342, 0.4168], ["O", 0.3008, 0.251, 0.5511], ["O", 0.9681, 0.1207, 0.3614], ["Zr", 0.8176, 0.8154, 0.785], ["Zr", 0.1404, 0.7559, 0.6361], ["Zr", 0.8364, 0.377, 0.9077], ["O", 0.4869, 0.5279, 0.006], ["Zr", 0.8223, 0.693, 0.4983], ["O", 0.9472, 0.7486, 0.9156], ["O", 0.4845, 0.487, 0.7282], ["Zr", 0.4539, 0.1308, 0.1682], ["O", 0.4206, 0.7886, 0.4538], ["O", 0.295, 0.7567, 0.2385], ["O", 0.4069, 0.9858, 0.042], ["O", 0.4611, 0.2257, 0.7359], ["O", 0.5989, 0.2262, 0.2669], ["Zr", 0.8588, 0.4769, 0.2145], ["Zr", 0.8075, 0.331, 0.5201], ["O", 0.0296, 0.1053, 0.6035], ["O", 0.6566, 0.0349, 0.0875], ["O", 0.3756, 0.3039, 0.2273], ["O", 0.6394, 0.3325, 0.6087], ["O", 0.6599, 0.5067, 0.1998], ["O", 0.1616, 0.2488, 0.0703], ["Zr", 0.783, 0.159, 0.2439], ["Zr", 0.6537, 0.6112, 0.0288], ["Zr", 0.0597, 0.7245, 0.3187], ["O", 0.8945, 0.9646, 0.8943], ["O", 0.2688, 0.0175, 0.4998], ["O", 0.8379, 0.5377, 0.0276], ["O", 0.0204, 0.7002, 0.1385], ["O", 0.9904, 0.3781, 0.5112], ["O", 0.0183, 0.4408, 0.8794], ["O", 0.207, 0.9097, 0.738], ["O", 0.6725, 0.7668, 0.3898], ["O", 0.8459, 0.4053, 0.708], ["O", 0.2632, 0.5846, 0.5847], ["Zr", 0.5753, 0.8491, 0.5346], ["Zr", 0.3446, 0.0771, 0.6605], ["Hf", 0.3118, 0.9184, 0.3453], ["Zr", 0.4973, 0.3648, 0.8925], ["O", 0.8049, 0.8289, 0.1335], ["O", 0.4419, 0.4669, 0.4579], ["O", 0.3904, 0.5391, 0.2357], ["O", 0.7646, 0.8763, 0.5939], ["O", 0.1448, 0.364, 0.6807], ["O", 0.8163, 0.3262, 0.3282], ["Zr", 0.5509, 0.9058, 0.9378], ["Zr", 0.2088, 0.4129, 0.203], ["O", 0.7496, 0.0092, 0.3487], ["Zr", 0.2779, 0.9098, 0.9209], ["O", 0.5989, 0.6986, 0.6319], ["Zr", 0.0447, 0.0323, 0.7865], ["O", 0.4289, 0.9711, 0.8036], ["O", 0.9571, 0.1985, 0.8676], ["O", 0.1901, 0.7839, 0.45], ["O", 0.9828, 0.8795, 0.6742], ["O", 0.8954, 0.6133, 0.3312]]}, "structure_after_r2scan": {"lattice_angstrom": [[11.066, 0.134, 0.083], [0.134, 10.616, 0.005], [0.083, 0.005, 10.639]], "sites_fractional": [["Hf", 0.9655, 0.8749, 0.0649], ["Zr", 0.5147, 0.4052, 0.2936], ["Hf", 0.7711, 0.0951, 0.9672], ["Zr", 0.3319, 0.6321, 0.4001], ["Zr", 0.6646, 0.5236, 0.6852], ["O", 0.6781, 0.7485, 0.8962], ["O", 0.5556, 0.7587, 0.1126], ["Zr", 0.0716, 0.6166, 0.9666], ["O", 0.4123, 0.766, 0.9257], ["O", 0.7293, 0.2258, 0.8394], ["O", 0.4875, 0.9719, 0.2913], ["O", 0.7855, 0.1445, 0.5643], ["O", 0.1097, 0.6334, 0.7689], ["Zr", 0.1542, 0.2958, 0.888], ["O", 0.2138, 0.1372, 0.7913], ["O", 0.6725, 0.4655, 0.8773], ["O", 0.2699, 0.0628, 0.2296], ["O", 0.4997, 0.2369, 0.0165], ["Zr", 0.353, 0.6609, 0.0786], ["O", 0.1726, 0.5559, 0.3305], ["O", 0.0149, 0.416, 0.1709], ["O", 0.1082, 0.9896, 0.9761], ["Zr", 0.6564, 0.8726, 0.2325], ["O", 0.8347, 0.6488, 0.6964], ["Zr", 0.0082, 0.5011, 0.672], ["O", 0.7911, 0.2671, 0.0686], ["Zr", 0.6381, 0.1528, 0.6881], ["Zr", 0.0911, 0.1068, 0.2003], ["O", 0.0732, 0.9133, 0.2231], ["O", 0.3128, 0.3853, 0.8452], ["O", 0.9023, 0.0653, 0.1144], ["O", 0.0129, 0.645, 0.5395], ["O", 0.2011, 0.7508, 0.9875], ["O", 0.5318, 0.0339, 0.5827], ["O", 0.1453, 0.2535, 0.3301], ["Zr", 0.3396, 0.4334, 0.6433], ["Zr", 0.8982, 0.0006, 0.4957], ["O", 0.6714, 0.9908, 0.8237], ["O", 0.7505, 0.518, 0.5067], ["O", 0.2216, 0.5187, 0.0551], ["Zr", 0.135, 0.2396, 0.5173], ["O", 0.9314, 0.8352, 0.4117], ["O", 0.3145, 0.2614, 0.5608], ["O", 0.9526, 0.1177, 0.349], ["Zr", 0.8134, 0.8202, 0.7839], ["Zr", 0.1374, 0.7604, 0.6303], ["Zr", 0.8447, 0.3689, 0.9097], ["O", 0.4846, 0.5286, 0.0066], ["Zr", 0.8233, 0.6956, 0.498], ["O", 0.9457, 0.7518, 0.9121], ["O", 0.489, 0.4907, 0.7267], ["Zr", 0.4497, 0.1319, 0.1666], ["O", 0.4209, 0.7921, 0.4609], ["O", 0.301, 0.7654, 0.2371], ["O", 0.4031, 0.9935, 0.0325], ["O", 0.4751, 0.2208, 0.7461], ["O", 0.5931, 0.2244, 0.2654], ["Zr", 0.8531, 0.4774, 0.2186], ["Zr", 0.8168, 0.3316, 0.5251], ["O", 0.0298, 0.1093, 0.5988], ["O", 0.6424, 0.0252, 0.0862], ["O", 0.3712, 0.3066, 0.2286], ["O", 0.6495, 0.3346, 0.6156], ["O", 0.6562, 0.5038, 0.2027], ["O", 0.1634, 0.2448, 0.0706], ["Zr", 0.7796, 0.1595, 0.2487], ["Zr", 0.6513, 0.6032, 0.0294], ["Zr", 0.0579, 0.7243, 0.3171], ["O", 0.8908, 0.9731, 0.8861], ["O", 0.2693, 0.0334, 0.5052], ["O", 0.8325, 0.5305, 0.0314], ["O", 0.0197, 0.6962, 0.1344], ["O", 0.9935, 0.3756, 0.5144], ["O", 0.0204, 0.4458, 0.8836], ["O", 0.1956, 0.9011, 0.7435], ["O", 0.6717, 0.7641, 0.3901], ["O", 0.8506, 0.408, 0.7131], ["O", 0.2666, 0.6007, 0.5847], ["Zr", 0.5758, 0.8483, 0.5352], ["Zr", 0.3602, 0.087, 0.6614], ["Hf", 0.316, 0.925, 0.3513], ["Zr", 0.4905, 0.3696, 0.8929], ["O", 0.8008, 0.8283, 0.1294], ["O", 0.4383, 0.4701, 0.4606], ["O", 0.4036, 0.5498, 0.2374], ["O", 0.7641, 0.8782, 0.5916], ["O", 0.1501, 0.3741, 0.6777], ["O", 0.8043, 0.3281, 0.334], ["Zr", 0.5437, 0.8959, 0.937], ["Zr", 0.1948, 0.4016, 0.209], ["O", 0.7414, 0.0061, 0.3466], ["Zr", 0.2761, 0.9114, 0.9183], ["O", 0.6064, 0.7016, 0.6383], ["Zr", 0.0457, 0.0343, 0.7852], ["O", 0.4236, 0.9583, 0.7929], ["O", 0.9818, 0.2088, 0.8628], ["O", 0.1881, 0.7938, 0.443], ["O", 0.9787, 0.8855, 0.6678], ["O", 0.8975, 0.6151, 0.3305]]}, "run_times": ["r²SCAN and HSE06 on the channel's crystal in our DFT code (8 atoms): 8 s on 16 vCPUs (Intel Xeon).", "melt, quench and vibrations of the glass with PET-MAD, 6 runs (99 atoms): 2,124 to 2,845 s each on 4 vCPUs (AMD EPYC).", "r²SCAN relaxation of the glass in our DFT code, 6 runs (99 atoms): 138 to 307 s each on 16 vCPUs (AMD EPYC).", "levels of the glass in our DFT code, once with HSE06 and twice with dielectric-dependent PBE0, 6 runs (99 atoms): 221 to 571 s each on 16 vCPUs (AMD EPYC, Intel Xeon).", "melt and quench of the insulator on the channel with PET-MAD, 10 runs (273 atoms): 1,238 to 2,720 s each on 16 vCPUs (AMD EPYC).", "r²SCAN relaxation of the stack in our DFT code, 10 runs (369 atoms): 180 to 491 s each on 16 vCPUs (AMD EPYC)."]}